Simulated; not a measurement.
{"material": "amorphous Si₁O₁.₇₁N₀.₁₉ on monolayer MoS₂", "family": "amorphous insulators on monolayer channels", "design": {"channel": "MoS2", "host": "Si", "guest": null, "share": 0.4, "nitrogen": 0.1}, "what": "one periodic stack of amorphous Si₁O₁.₇₁N₀.₁₉ and monolayer MoS₂, with two interfaces", "formula": "Mo12H8N8O80S24Si44", "method": "A stack is periodic, with one perfect trigonal prismatic sheet of 12 formula units between the two faces of a film of the insulator. The film was melted and quenched alone by the learned potential PET-MAD, with every mass set to 25 u, and four hydrogens on each face, which extra anions balance (two H₂O in an oxide). Restraints kept it within 21 Å, the anions apart, and each hydrogen on an anion near its face. That potential, with D3's dispersion, laid the sheet on the film and set the stack's height. Then r²SCAN+rVV10 relaxed its atoms for up to about eight steps at Γ, and r²SCAN at one other k-point lined up the sheet and the film's middle by the potentials at their atoms. The insulator's edges are medians over 6 cells of the glass alone, which PET-MAD quenched and r²SCAN relaxed. They are from PBE0 with 1/ε∞ of exact exchange, in one snapshot of PET-MAD's zero-point and 300 K vibrations. The sheet is cut from the 2H crystal, as r²SCAN+rVV10 relaxes that. Its edges are the free sheet's in HSE06, each moved as spin–orbit coupling moves r²SCAN's. The code is our DFT code, but for the crystal, the spin–orbit shifts and the glass's ε∞, which are VASP's.", "check_against_measurements": {"summary": "This method failed its check, against 20 barriers for holes by photoemission on MoS₂ and WS₂ of one or more layers. A change of insulator was 1.31 eV off (root mean square), where 0.5 was allowed and predicting no change gives 1.28. The values were 1.0 eV off, and the worst, one each of TiO₂ and ZnO, 2.5 eV. Three changes of channel on silica were 0.95 eV off, against 0.57. Six conduction edges by internal photoemission were from 0.4 eV too low to 1.4 eV too high. These figures are from before hydrogen was tethered to the anions in the melt. The channel's gap, which the barrier for electrons subtracts, is unchecked, as are the density, the permittivity and the bonds.", "properties": {}}, "caveats": ["The barriers rest on the dipoles of the film's faces, which the potential and the assumed amount of hydrogen set, and the standard errors leave that out. The potential feels no long-range field, and nothing keeps a film unpolarised. So a stack's barriers are for the film's middle, between faces whose own can differ by 2 eV. An insulator that is grown on a sheet may meet it quite differently, and its screening of the sheet's gap isn't included.", "A stack has a gap if r²SCAN gives it over 0.3 eV at its one k-point. The others are averaged in, and the mean is unsound if they are the majority.", "By our own rule, a cell is partly crystallised if its cations' strongest Bragg peak is over half a perfect crystal's. Glassy ones have 0.15 to 0.4 of it, and some lie between.", "The hybrid's gaps of these glasses can miss those of real films by about 2 eV either way. Silica's is 9.9 eV against a measured 8.9 (Afanas'ev and Stesmans, 2000).", "The quick quench leaves defects in some films, such as molecules of water, or silicon with under four anions."], "against_photoemission": "This very pair wasn't compared. In the check's SiO₂ on monolayer MoS₂, the insulator's conduction edge over the channel's valence edge is 1.41 eV above one group's measured value. In the check's SiO₂ on multilayer MoS₂, the insulator's conduction edge over the channel's valence edge is 0.97 eV above one group's measured value. Nitrogen moves the valence edge, and this design may miss by another amount.", "this_stack": {"electron_barrier_ev": 3.6, "hole_barrier_ev": 2.858, "r2scan_gap_at_one_k_point_ev": 1.459}, "mean_of_all_stacks": {"electron_barrier_ev": 3.28, "hole_barrier_ev": 3.178, "percent_with_a_gap": 87.5}, "partly_crystallised": false, "strongest_bragg_peak_of_the_cations": 0.213, "closest_pair_across_without_hydrogen": {"atoms": "S–O", "angstrom": 3.09}, "hydrogens_on_no_anion": 0, "oxygens_with_two_or_more_hydrogens": 0, "silicons_with_under_four_anions": 2, "quench_ps": 13.8, "structure_from_learned_potential": {"lattice_angstrom": [[11.0, 0.0, 0.0], [-5.5, 9.526, 0.0], [0.0, 0.0, 27.95]], "sites_fractional": [["Mo", 0.158, 0.6569, 0.0559], ["S", 0.8271, 0.3267, 0.0002], ["S", 0.8262, 0.3244, 0.1114], ["Mo", 0.326, 0.9928, 0.0547], ["S", 0.9912, 0.6586, 0.0011], ["S", 0.9928, 0.6588, 0.1122], ["Mo", 0.1584, 0.1577, 0.055], ["S", 0.8262, 0.8254, 0.0003], ["S", 0.8252, 0.8263, 0.1115], ["Mo", 0.3261, 0.4934, 0.0556], ["S", 0.9925, 0.159, 0.9998], ["S", 0.9933, 0.1591, 0.111], ["Mo", 0.4949, 0.8252, 0.0552], ["S", 0.1591, 0.4921, 1.0], ["S", 0.1591, 0.4913, 0.1115], ["Mo", 0.4936, 0.3255, 0.055], ["S", 0.1575, 0.9901, 0.9997], ["S", 0.1605, 0.9929, 0.1111], ["Mo", 0.6589, 0.6588, 0.0557], ["S", 0.3264, 0.3272, 0.0003], ["S", 0.326, 0.3243, 0.1098], ["Mo", 0.8262, 0.9923, 0.0555], ["S", 0.4933, 0.6588, 0.9999], ["S", 0.4925, 0.659, 0.1112], ["Mo", 0.6597, 0.1581, 0.0553], ["S", 0.3258, 0.824, 0.0001], ["S", 0.3276, 0.8264, 0.1098], ["Mo", 0.8258, 0.4921, 0.0564], ["S", 0.4934, 0.1589, 0.9992], ["S", 0.4926, 0.1586, 0.1104], ["Mo", 0.992, 0.825, 0.0563], ["S", 0.6607, 0.4928, 0.0002], ["S", 0.6578, 0.4917, 0.1115], ["Mo", 0.9937, 0.3256, 0.0557], ["S", 0.6605, 0.992, 0.9996], ["S", 0.66, 0.9923, 0.111], ["N", 0.0457, 0.278, 0.5105], ["O", 0.4249, 0.4992, 0.7465], ["Si", 0.2133, 0.9286, 0.793], ["O", 0.8046, 0.6788, 0.4014], ["Si", 0.8692, 0.0641, 0.6911], ["N", 0.9142, 0.4939, 0.4539], ["O", 0.8558, 0.3967, 0.6543], ["O", 0.6388, 0.4963, 0.7969], ["N", 0.1545, 0.4038, 0.7743], ["O", 0.3099, 0.9138, 0.3841], ["O", 0.8107, 0.0746, 0.5563], ["O", 0.8424, 0.7158, 0.2397], ["O", 0.4626, 0.3775, 0.671], ["O", 0.5204, 0.2639, 0.5166], ["Si", 0.6783, 0.6603, 0.4355], ["Si", 0.1608, 0.106, 0.7202], ["O", 0.7465, 0.7396, 0.4847], ["O", 0.2925, 0.1687, 0.9027], ["O", 0.4997, 0.8706, 0.6846], ["O", 0.2685, 0.2385, 0.7481], ["N", 0.3045, 0.6453, 0.2238], ["O", 0.8397, 0.9864, 0.6408], ["O", 0.186, 0.815, 0.5669], ["O", 0.9519, 0.5122, 0.8162], ["O", 0.5722, 0.6335, 0.2264], ["O", 0.5461, 0.3188, 0.8628], ["O", 0.4876, 0.8344, 0.3462], ["O", 0.4139, 0.5552, 0.2977], ["Si", 0.7683, 0.9352, 0.589], ["N", 0.3225, 0.3947, 0.2176], ["Si", 0.2463, 0.7394, 0.2499], ["Si", 0.4203, 0.8201, 0.7371], ["O", 0.2617, 0.0556, 0.5291], ["Si", 0.4945, 0.4793, 0.3208], ["Si", 0.5013, 0.5272, 0.6957], ["N", 0.3232, 0.9014, 0.7512], ["O", 0.8038, 0.1675, 0.6945], ["Si", 0.3407, 0.272, 0.2496], ["O", 0.7816, 0.3641, 0.7436], ["Si", 0.8352, 0.0037, 0.2943], ["O", 0.7722, 0.993, 0.8288], ["O", 0.7118, 0.8471, 0.2804], ["Si", 0.3736, 0.2266, 0.8521], ["O", 0.5861, 0.1242, 0.2164], ["O", 0.8448, 0.3429, 0.5402], ["O", 0.0667, 0.5781, 0.6099], ["O", 0.5858, 0.219, 0.6777], ["Si", 0.8091, 0.3847, 0.4119], ["Si", 0.5538, 0.8363, 0.3979], ["Si", 0.5092, 0.2092, 0.4613], ["O", 0.3086, 0.3071, 0.5404], ["O", 0.0902, 0.9237, 0.2624], ["Si", 0.4822, 0.7666, 0.6395], ["Si", 0.7061, 0.8925, 0.7826], ["O", 0.0617, 0.6366, 0.9001], ["Si", 0.993, 0.7542, 0.2658], ["O", 0.4379, 0.8141, 0.4385], ["O", 0.6518, 0.303, 0.4346], ["O", 0.1934, 0.8236, 0.6597], ["O", 0.3663, 0.1624, 0.218], ["O", 0.4175, 0.0471, 0.294], ["Si", 0.9107, 0.5165, 0.761], ["O", 0.7758, 0.099, 0.3143], ["Si", 0.2354, 0.9243, 0.705], ["Si", 0.2038, 0.3209, 0.5031], ["O", 0.7237, 0.7575, 0.7924], ["O", 0.3277, 0.9016, 0.2155], ["O", 0.9503, 0.7046, 0.3206], ["Si", 0.1623, 0.5094, 0.7314], ["Si", 0.4146, 0.3872, 0.4273], ["O", 0.2981, 0.0956, 0.6822], ["Si", 0.7164, 0.1099, 0.3681], ["Si", 0.8637, 0.4743, 0.5086], ["N", 0.6708, 0.5963, 0.3164], ["O", 0.4652, 0.0485, 0.4629], ["O", 0.4732, 0.3546, 0.2847], ["Si", 0.4107, 0.9337, 0.337], ["O", 0.8199, 0.5936, 0.8677], ["O", 0.0506, 0.5678, 0.7308], ["Si", 0.3791, 0.2073, 0.548], ["O", 0.3866, 0.2304, 0.4366], ["O", 0.575, 0.5592, 0.8867], ["Si", 0.1718, 0.8886, 0.5194], ["Si", 0.3545, 0.9012, 0.438], ["O", 0.207, 0.1876, 0.2847], ["O", 0.8366, 0.5902, 0.536], ["Si", 0.2883, 0.3779, 0.7771], ["Si", 0.8516, 0.7483, 0.5264], ["O", 0.4216, 0.4183, 0.3713], ["Si", 0.7255, 0.6318, 0.7631], ["O", 0.2818, 0.7977, 0.3028], ["O", 0.4773, 0.6234, 0.6572], ["Si", 0.9828, 0.6409, 0.8517], ["O", 0.3118, 0.0752, 0.8221], ["O", 0.0121, 0.8506, 0.5114], ["Si", 0.8084, 0.6092, 0.3509], ["O", 0.4235, 0.2027, 0.6025], ["O", 0.6666, 0.6135, 0.709], ["O", 0.6008, 0.8478, 0.5991], ["Si", 0.7526, 0.2829, 0.6926], ["O", 0.5865, 0.7112, 0.4061], ["O", 0.9896, 0.3016, 0.6036], ["Si", 0.4304, 0.0673, 0.2383], ["Si", 0.0612, 0.0458, 0.2808], ["O", 0.7051, 0.9821, 0.4016], ["O", 0.9564, 0.9966, 0.3278], ["O", 0.1257, 0.4412, 0.6766], ["Si", 0.3778, 0.5581, 0.2414], ["O", 0.0391, 0.1241, 0.6965], ["O", 0.3357, 0.3385, 0.8281], ["O", 0.0996, 0.797, 0.8264], ["O", 0.7967, 0.4611, 0.363], ["O", 0.9454, 0.0661, 0.2484], ["O", 0.8162, 0.8246, 0.5697], ["O", 0.5611, 0.0836, 0.3612], ["O", 0.8314, 0.2586, 0.3909], ["O", 0.543, 0.8531, 0.7757], ["O", 0.5642, 0.4997, 0.4503], ["O", 0.2847, 0.392, 0.4541], ["O", 0.3111, 0.6583, 0.7288], ["O", 0.877, 0.6444, 0.7565], ["O", 0.2204, 0.8359, 0.4735], ["Si", 0.1966, 0.7353, 0.6127], ["O", 0.3372, 0.7267, 0.613], ["N", 0.124, 0.9484, 0.743], ["Si", 0.6488, 0.4903, 0.8547], ["O", 0.0784, 0.6882, 0.2402], ["Si", 0.0123, 0.4298, 0.6375], ["O", 0.7962, 0.9575, 0.7345], ["Si", 0.7064, 0.7019, 0.2675], ["Si", 0.9226, 0.2456, 0.5506], ["Si", 0.4526, 0.2311, 0.6586], ["H", 0.2423, 0.3618, 0.1941], ["H", 0.3394, 0.8837, 0.1817], ["H", 0.6553, 0.1339, 0.2396], ["H", 0.5934, 0.6176, 0.1941], ["H", 0.7753, 0.0818, 0.829], ["H", 0.6327, 0.6582, 0.8925], ["H", 0.1614, 0.6989, 0.9012], ["H", 0.3079, 0.2407, 0.9256]]}, "structure_after_r2scan": {"lattice_angstrom": [[11.0, 0.0, 0.0], [-5.5, 9.526, 0.0], [0.0, 0.0, 27.95]], "sites_fractional": [["Mo", 0.0927, 0.5968, 0.0579], ["S", 0.7609, 0.2647, 0.0019], ["S", 0.7607, 0.2634, 0.1137], ["Mo", 0.2602, 0.9311, 0.0571], ["S", 0.9256, 0.5961, 0.0023], ["S", 0.9268, 0.5972, 0.1141], ["Mo", 0.0922, 0.0958, 0.0575], ["S", 0.7602, 0.7635, 0.0019], ["S", 0.7605, 0.764, 0.1135], ["Mo", 0.26, 0.4315, 0.0582], ["S", 0.9263, 0.0971, 0.0017], ["S", 0.9267, 0.0968, 0.1136], ["Mo", 0.4277, 0.7644, 0.0576], ["S", 0.0937, 0.4311, 0.002], ["S", 0.0929, 0.4306, 0.1141], ["Mo", 0.4273, 0.2641, 0.0579], ["S", 0.0927, 0.9298, 0.0014], ["S", 0.094, 0.9303, 0.1136], ["Mo", 0.5933, 0.5968, 0.0577], ["S", 0.2598, 0.2652, 0.0029], ["S", 0.2586, 0.2619, 0.1131], ["Mo", 0.7601, 0.9306, 0.0577], ["S", 0.4268, 0.597, 0.0018], ["S", 0.4276, 0.5985, 0.1135], ["Mo", 0.5942, 0.0973, 0.0576], ["S", 0.2601, 0.7634, 0.0019], ["S", 0.2607, 0.7648, 0.1129], ["Mo", 0.7601, 0.4305, 0.0582], ["S", 0.4279, 0.0983, 0.0016], ["S", 0.4274, 0.0968, 0.1129], ["Mo", 0.9272, 0.7635, 0.0578], ["S", 0.5938, 0.4303, 0.002], ["S", 0.5931, 0.4306, 0.1142], ["Mo", 0.9273, 0.264, 0.0578], ["S", 0.594, 0.9307, 0.0016], ["S", 0.5937, 0.9308, 0.1138], ["N", 0.0691, 0.3, 0.5101], ["O", 0.4453, 0.5152, 0.7464], ["Si", 0.2331, 0.9428, 0.794], ["O", 0.8263, 0.7045, 0.3979], ["Si", 0.8854, 0.0757, 0.689], ["N", 0.9297, 0.5138, 0.4508], ["O", 0.8723, 0.4091, 0.6557], ["O", 0.6549, 0.5107, 0.7975], ["N", 0.1768, 0.4208, 0.7749], ["O", 0.3226, 0.9274, 0.3843], ["O", 0.8274, 0.0944, 0.553], ["O", 0.8544, 0.7295, 0.2369], ["O", 0.4796, 0.3927, 0.6704], ["O", 0.5386, 0.2806, 0.5164], ["Si", 0.7014, 0.6828, 0.4331], ["Si", 0.1783, 0.1201, 0.7219], ["O", 0.7705, 0.7629, 0.4821], ["O", 0.3098, 0.1824, 0.9024], ["O", 0.5152, 0.8881, 0.6848], ["O", 0.2894, 0.2544, 0.748], ["N", 0.3194, 0.6625, 0.2222], ["O", 0.8753, 0.0205, 0.6357], ["O", 0.2038, 0.8284, 0.5675], ["O", 0.9754, 0.5289, 0.8184], ["O", 0.5823, 0.644, 0.2239], ["O", 0.5653, 0.3327, 0.8632], ["O", 0.5006, 0.8506, 0.3456], ["O", 0.4253, 0.5717, 0.2968], ["Si", 0.7894, 0.9579, 0.5867], ["N", 0.3328, 0.4084, 0.2173], ["Si", 0.2592, 0.7539, 0.249], ["Si", 0.4375, 0.8328, 0.7372], ["O", 0.283, 0.0705, 0.5303], ["Si", 0.5074, 0.4976, 0.3202], ["Si", 0.5224, 0.5433, 0.6956], ["N", 0.3424, 0.9147, 0.7522], ["O", 0.8209, 0.1794, 0.6968], ["Si", 0.3502, 0.2864, 0.25], ["O", 0.8031, 0.377, 0.746], ["Si", 0.8439, 0.0164, 0.291], ["O", 0.8098, 0.0242, 0.8171], ["O", 0.7207, 0.8612, 0.2753], ["Si", 0.3933, 0.2413, 0.8523], ["O", 0.598, 0.1425, 0.2191], ["O", 0.8663, 0.3644, 0.5378], ["O", 0.0851, 0.5941, 0.6119], ["O", 0.6041, 0.2348, 0.6801], ["Si", 0.8234, 0.4014, 0.4098], ["Si", 0.5696, 0.8541, 0.3969], ["Si", 0.5262, 0.225, 0.461], ["O", 0.3268, 0.3206, 0.542], ["O", 0.1012, 0.9382, 0.2601], ["Si", 0.5029, 0.7854, 0.6401], ["Si", 0.7258, 0.9053, 0.7772], ["O", 0.0729, 0.6578, 0.9038], ["Si", 0.0052, 0.7684, 0.263], ["O", 0.4549, 0.831, 0.4381], ["O", 0.671, 0.3128, 0.4354], ["O", 0.2149, 0.84, 0.6604], ["O", 0.376, 0.1771, 0.2184], ["O", 0.4196, 0.0599, 0.2947], ["Si", 0.932, 0.5302, 0.7632], ["O", 0.7848, 0.1118, 0.3113], ["Si", 0.2562, 0.94, 0.7058], ["Si", 0.2276, 0.3422, 0.5042], ["O", 0.7466, 0.7746, 0.7915], ["O", 0.344, 0.9183, 0.2151], ["O", 0.9633, 0.716, 0.3175], ["Si", 0.1809, 0.5225, 0.7314], ["Si", 0.4385, 0.4096, 0.4272], ["O", 0.3168, 0.1106, 0.6826], ["Si", 0.7295, 0.1275, 0.3653], ["Si", 0.8823, 0.4938, 0.5057], ["N", 0.6838, 0.6142, 0.3142], ["O", 0.4777, 0.0632, 0.4627], ["O", 0.483, 0.3697, 0.285], ["Si", 0.4215, 0.948, 0.3366], ["O", 0.8365, 0.6085, 0.8675], ["O", 0.0698, 0.5815, 0.732], ["Si", 0.3995, 0.2226, 0.5489], ["O", 0.4082, 0.2517, 0.4356], ["O", 0.5922, 0.5724, 0.8876], ["Si", 0.1908, 0.904, 0.5203], ["Si", 0.3686, 0.9152, 0.438], ["O", 0.2158, 0.2007, 0.2848], ["O", 0.8543, 0.6089, 0.5337], ["Si", 0.3095, 0.3938, 0.7773], ["Si", 0.8703, 0.7676, 0.5249], ["O", 0.4379, 0.4397, 0.3713], ["Si", 0.7452, 0.6451, 0.7635], ["O", 0.2934, 0.8107, 0.3021], ["O", 0.5021, 0.6439, 0.6579], ["Si", 0.001, 0.6577, 0.8533], ["O", 0.3325, 0.0901, 0.8224], ["O", 0.0325, 0.8704, 0.5125], ["Si", 0.8216, 0.6262, 0.3485], ["O", 0.4465, 0.2177, 0.6032], ["O", 0.6875, 0.6238, 0.7093], ["O", 0.6244, 0.8722, 0.6011], ["Si", 0.7712, 0.2964, 0.6946], ["O", 0.605, 0.7308, 0.4051], ["O", 0.0049, 0.3186, 0.6024], ["Si", 0.4404, 0.0834, 0.2392], ["Si", 0.0705, 0.0587, 0.2791], ["O", 0.7194, 0.0018, 0.3997], ["O", 0.9617, 0.0049, 0.325], ["O", 0.1399, 0.4506, 0.6771], ["Si", 0.3898, 0.5729, 0.2404], ["O", 0.0528, 0.1354, 0.7004], ["O", 0.3562, 0.3535, 0.8282], ["O", 0.1195, 0.8123, 0.8276], ["O", 0.7997, 0.475, 0.3619], ["O", 0.9575, 0.0817, 0.2461], ["O", 0.8303, 0.8419, 0.5677], ["O", 0.5734, 0.1003, 0.359], ["O", 0.8465, 0.2781, 0.3863], ["O", 0.5608, 0.8624, 0.7753], ["O", 0.5924, 0.5204, 0.4478], ["O", 0.3149, 0.4184, 0.4567], ["O", 0.3293, 0.6715, 0.7272], ["O", 0.8967, 0.6568, 0.7584], ["O", 0.2364, 0.8488, 0.4743], ["Si", 0.2163, 0.7505, 0.6136], ["O", 0.3574, 0.7418, 0.6129], ["N", 0.1452, 0.9636, 0.744], ["Si", 0.6659, 0.5043, 0.8552], ["O", 0.0927, 0.7044, 0.2376], ["Si", 0.0284, 0.4436, 0.6379], ["O", 0.7943, 0.947, 0.7243], ["Si", 0.7182, 0.7162, 0.2645], ["Si", 0.942, 0.2653, 0.5488], ["Si", 0.4717, 0.2465, 0.6595], ["H", 0.2504, 0.374, 0.1946], ["H", 0.3665, 0.9015, 0.1829], ["H", 0.6692, 0.1595, 0.2425], ["H", 0.5964, 0.6048, 0.1948], ["H", 0.8229, 0.117, 0.8145], ["H", 0.6516, 0.6701, 0.8951], ["H", 0.1734, 0.7118, 0.9056], ["H", 0.3117, 0.2514, 0.9241]]}, "definitions": "The barrier for holes is the channel's valence edge less the insulator's, and that for electrons is the insulator's conduction edge less the channel's. By our own rule, the glass's valence edge passes over one filled level for every 20 anions, which in oxides usually puts it 0.2 to 0.7 eV under the highest, and with nitrogen can put it further. Its conduction edge passes over up to as many empty levels that are spread over fewer than ten atoms.", "run_times": ["r²SCAN and HSE06 on the channel in our DFT code, 2 runs (3 to 12 atoms): 8 to 30 s each on 16 vCPUs (AMD EPYC, Intel Xeon).", "melt, quench and vibrations of the glass with PET-MAD, 6 runs (119 atoms): 1,652 to 2,579 s each on 4 vCPUs (AMD EPYC).", "r²SCAN relaxation of the glass in our DFT code, 6 runs (119 atoms): 101 to 241 s each on 16 vCPUs (AMD EPYC, Intel Xeon).", "levels of the glass in our DFT code, once with HSE06 and twice with dielectric-dependent PBE0, 6 runs (119 atoms): 208 to 285 s each on 16 vCPUs (AMD EPYC).", "melt and quench of the film with PET-MAD, 16 runs (140 atoms): 854 to 2,602 s each on 4 vCPUs (AMD EPYC, Intel Xeon).", "relaxation of the sheet on the film with PET-MAD and D3, 16 runs (176 atoms): 262 to 558 s each on 4 vCPUs (Intel Xeon).", "r²SCAN+rVV10 relaxation of the stack in our DFT code, 16 runs (176 atoms): 67 to 221 s each on 16 vCPUs (AMD EPYC, Intel Xeon)."]}